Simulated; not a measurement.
{"formula": "C3H7NS", "space_group": "P2_12_12_1", "property": "electric field gradients and quadrupole couplings", "method": {"name": "r²SCAN+rVV10", "program": "dft", "known_error": "In our tests on 74 crystals, 83 quadrupole couplings of various elements lay typically 10% from the measured ones, and within 25% four times in five, though small ones can be far off."}, "notes": ["The gradients are for atoms at rest. Vzz is the tensor's principal value of largest size. A coupling is the size of eQVzz/h, for the isotope's tabulated quadrupole moment Q (Stone, IAEA, INDC(NDS)-0833, 2021). A site's number counts its element's sites in the structure's order.", "Our tests had no ²H, and no ¹⁴N in a molecule. Where water or a CH₃, NH₃ or NH₄ group turns, a measured coupling is an average, and can be far smaller.", "The remaining notes are on the crystal's structure and ground state.", "In a crystal of molecules, the gap in r²SCAN+rVV10 was typically 35 to 45% narrower than by G₀W₀ in our tests."], "caution": "Some of these results are doubtful; see the notes after them.", "values": {"sites": {"C1": {"Vzz_1e21_V_per_m2": 3.34, "asymmetry": 0.07}, "C2": {"Vzz_1e21_V_per_m2": 3.36, "asymmetry": 0.19}, "C3": {"Vzz_1e21_V_per_m2": 3.63, "asymmetry": 0.76}, "H1": {"Vzz_1e21_V_per_m2": 2.65, "asymmetry": 0.07, "isotope": "2H", "quadrupole_coupling_size_MHz": 0.183, "highest_NQR_line_MHz": 0.14}, "H2": {"Vzz_1e21_V_per_m2": 2.65, "asymmetry": 0.06, "isotope": "2H", "quadrupole_coupling_size_MHz": 0.183, "highest_NQR_line_MHz": 0.14}, "H3": {"Vzz_1e21_V_per_m2": 2.49, "asymmetry": 0.07, "isotope": "2H", "quadrupole_coupling_size_MHz": 0.172, "highest_NQR_line_MHz": 0.132}, "H4": {"Vzz_1e21_V_per_m2": 2.73, "asymmetry": 0.09, "isotope": "2H", "quadrupole_coupling_size_MHz": 0.189, "highest_NQR_line_MHz": 0.146}, "H5": {"Vzz_1e21_V_per_m2": 2.75, "asymmetry": 0.07, "isotope": "2H", "quadrupole_coupling_size_MHz": 0.19, "highest_NQR_line_MHz": 0.146}, "H6": {"Vzz_1e21_V_per_m2": 2.75, "asymmetry": 0.05, "isotope": "2H", "quadrupole_coupling_size_MHz": 0.19, "highest_NQR_line_MHz": 0.145}, "H7": {"Vzz_1e21_V_per_m2": 2.69, "asymmetry": 0.06, "isotope": "2H", "quadrupole_coupling_size_MHz": 0.186, "highest_NQR_line_MHz": 0.142}, "N": {"Vzz_1e21_V_per_m2": -5.94, "asymmetry": 0.09, "Vzz_axis": "at 90° to its shortest bond (to C)", "isotope": "14N", "quadrupole_coupling_size_MHz": 2.94, "highest_NQR_line_MHz": 2.27}, "S": {"Vzz_1e21_V_per_m2": -18.3, "asymmetry": 0.92, "isotope": "33S", "quadrupole_coupling_size_MHz": 30.7, "highest_NQR_line_MHz": 17.4}}}, "structure": {"cell": {"a": 4.698, "b": 5.878, "c": 16.627}, "sites": [["C", "4a", 0.1416, 0.2269, 0.4128], ["C", "4a", 0.1586, 0.6498, 0.2049], ["C", "4a", 0.1731, 0.402, 0.0869], ["H", "4a", -0.0269, 0.653, 0.2447], ["H", "4a", 0.0605, 0.4009, 0.4169], ["H", "4a", 0.0801, 0.3779, 0.0272], ["H", "4a", 0.191, 0.1616, 0.4726], ["H", "4a", 0.1653, 0.7727, 0.8763], ["H", "4a", 0.1839, 0.4697, 0.7274], ["H", "4a", 0.2491, 0.8209, 0.2028], ["N", "4a", 0.0718, 0.5825, 0.1246], ["S", "4a", 0.0807, 0.7807, 0.6197]], "relaxed_in": "r²SCAN+rVV10", "starting_structure": "a measured one from the Crystallography Open Database"}, "ground_state": {"method": "r²SCAN+rVV10", "program": "dft", "energy_above_hull_meV_per_atom": 141, "magnetic_order": "none"}, "notes_on_the_results": {"notes": ["Among the atoms of N, Vzz lies along 4 different directions.", "By Löwdin's projections, N's p orbital along the axis of Vzz holds 1.47 electrons, and the two across it 1.18 each on average. These counts move charge from anions to cations, so they compare only between sites with like neighbours, and to about 0.03 electron. In our tests such counts followed large changes of a gradient, but not always those of about 10%.", "Where the asymmetry is near 1, Vzz's sign and axis say little."]}, "run_times": {"this_property": ["r²SCAN+rVV10 single point with electric field gradients (48 atoms, 100 k-points): 12 s on 16 vCPUs (AMD EPYC).", "r²SCAN+rVV10 single point (48 atoms, 100 k-points): 20 s on 16 vCPUs (AMD EPYC).", "Together these used 8.5 vCPU-minutes."]}}